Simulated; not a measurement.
{"film": "amorphous In–Ga–Zn oxide (In:Ga:Zn = 1:1:4)", "defect": "one added H", "method": "Plane-wave PAW DFT in VASP 6.6.1, with the potentials In_d, Ga_d_GW, Zn, O and H, at 450 eV, in a periodic amorphous cell of about 72 metal atoms, made self-consistent at the one k-point (¼, ¼, ¼). Each run begins with a rough one in PBEsol, which in a charged cell gives a BRMIX warning, as it starts from neutral atoms. Every run is a single point at a structure that r²SCAN relaxed in our DFT code, in a cell that a learned potential had quenched. A defect's structure is a minimum from a search about one site. It needn't be the lowest there, nor its charge the stable one. The cell has one defect for about 100 O, and a uniform background cancels any charge. Its O are matched to the perfect film's by the least movement, which also names any vacant site, and a distance from the defect is from the nearest of that site and its H. r²SCAN and LAK are meta-GGAs, and HSE06 is a screened hybrid. A quadrupole coupling, as NMR sees it, is C_Q = eQV_zz/h, where V_zz is the largest principal value in size of the electric field gradient at the nucleus, with the atoms at rest and no spin. η is that tensor's asymmetry, from 0 to 1, and near 1 the sign of C_Q means little. Q is 2.85783 for ²H, −25.58 for ¹⁷O, 772 for ¹¹⁵In, 107 for ⁷¹Ga and 122 for ⁶⁷Zn, in mb (Pyykkö, Mol. Phys. 116, 1328, 2018), the last good to 8%. The cores are frozen, so their polarisation is left out. The atoms described are any H, any hydroxyl's O, the nearest metal to any H on metal and, where electrons are trapped, the nearby metal or pair of metals whose spheres gain most s electrons in r²SCAN. Beside an H, those must also match the metals that hold the electrons in our DFT code. If that leaves no O or no metal, the most changed one is added, which is that within 4 Å whose 1s level the defect moves most, up or down. In, Ga and Zn count as bonded to O within 2.65, 2.35 and 2.5 Å, and to H within 2.45, 2.2 and 2.25, and H to O within 1.3.", "film's_making": "The film is modelled by 6 cubic, periodic and stoichiometric cells of 156 atoms, with no surface and no hydrogen of their own. A learned potential cooled each from a melt, at 10 K/ps from 1,900 to 700 K, at no pressure. 2 more of this film's cells were dropped for beginning to crystallise. r²SCAN relaxed the cells to zero pressure, though a cube keeps a shear stress of about 1 GPa, and aged them: it put a vacancy (neutral, and +2) or a proton at each O, or a hydride beside each metal atom, relaxed, undid that and relaxed again, and kept any form that was over 0.04 eV lower with no O–O or metal–metal bond. A wider search can still find lower ones. A sputtered or ALD film isn't made so, and its structure may differ.", "known_errors": "Against PySCF's r²SCAN with all electrons in 11 small molecules, the gradients at In, Ga and Zn were on average 10 to 12% too small with the usual potentials, and 2 to 4% with semicore ones, which free the next s and p shells. With either they were about 4% too small at O, and 3% too large at H. In four cells of amorphous InGaZnO₄, semicore potentials raised In's by 10%, Ga's by 9% and Zn's by 4%. No value here is corrected for that. In five defects' cells with the usual potentials, a cutoff of 600 eV or four k-points moved an element's in r²SCAN by under 1% on average. No larger cell was tried, and no second code has repeated a film.", "lab_check": "Against seven measured couplings of Zn, Ga and O in crystalline oxides and hydroxides, r²SCAN's median miss was 20%, which misses our bar of 15%, LAK's 20% and HSE06's 18%. r²SCAN's were 20 to 26% too small at three Ga, 43% at the one Zn, and up to 17% too large at three O. With semicore potentials, which we tried afterwards, its median miss was 18%. We found none at In or H, or in a film.", "series": "Quadrupole couplings: added H atoms in amorphous In–Ga–Zn oxide (In:Ga:Zn = 1:1:4)", "cell": {"name": "cell 6, site 102", "atoms_with_no_defect": "In12 Ga12 Zn48 O84", "side_Å": 12.51, "film's_density_g/cm³": 5.7}, "charge": "−1", "hydrogen_is": "H on metal", "atoms_within_4_Å_of_the_defect_or_described_below,_by_their_numbers_in_this_cell,_xyz_in_Å": "H 156: 0.00 0.00 0.00; Zn 24: 1.77 -0.36 -0.07; Ga 21: -0.33 1.28 1.29; Zn 71: -0.32 -1.60 -1.50; O 143: -0.24 -0.28 2.42; O 132: 1.70 1.39 1.26; Zn 39: -1.99 1.18 -1.07; O 114: -0.85 2.40 -0.12; O 92: 1.46 -0.86 -1.91; O 102: -2.07 -0.71 -1.40; Zn 67: -0.31 -2.15 1.67; O 78: 0.09 -2.90 -0.05; O 73: 2.07 -1.61 1.46; O 135: -2.43 1.04 1.72; In 5: 1.90 -0.04 2.88; Zn 60: -3.18 -1.41 0.04; O 87: -2.33 -1.92 1.78; O 123: 1.22 2.12 -2.60; Ga 22: 1.82 0.45 -3.11; Ga 12: -2.23 -0.43 2.92; O 125: -0.41 2.37 2.95; O 133: 3.83 -0.59 -0.32; In 11: -0.31 3.48 -1.82; O 80: -1.66 2.14 -2.92", "about_this_form": ["This form came from a search for H on metal, which usually isn't the lowest at this charge: in r²SCAN a hydroxyl beside a metal–metal bond is often lower."], "nuclei": [{"nucleus": "²H of atom 156", "is": "an H on metal", "neighbours_(and_how_many_O_each_metal_has)": "Zn at 1.81 Å (4 O), Ga at 1.85 Å (5 O), Zn at 2.22 Å (4 O); nearest O at 2.44 and 2.53 Å", "C_Q_MHz": {"r²SCAN": -0.03, "LAK": -0.032, "HSE06": -0.033}, "η": {"r²SCAN": 0.89, "LAK": 0.89, "HSE06": 0.91}}, {"nucleus": "¹⁷O of atom 143", "is": "the most changed O within 4 Å", "neighbours_(and_how_many_O_each_metal_has)": "Ga at 1.93 Å (5 O), Zn at 2.02 Å (5 O), Ga at 2.05 Å (5 O), In at 2.20 Å (5 O)", "from_the_defect_Å": 2.44, "in_the_perfect_film": "Ga at 1.87 Å (5 O), Zn at 2.02 Å (4 O), Ga at 2.10 Å (5 O), In at 2.25 Å (5 O)", "moved_from_there_Å": 0.21, "in_the_perfect_film_in_r²SCAN": {"C_Q_MHz": 2.03, "η": 0.84}, "C_Q_MHz": {"r²SCAN": 2.91, "LAK": 2.8, "HSE06": 3.04}, "η": {"r²SCAN": 0.34, "LAK": 0.35, "HSE06": 0.34}}, {"nucleus": "⁶⁷Zn of atom 24", "is": "the nearest metal to an H on metal", "neighbours": "O at 1.94, 2.00, 2.09 and 2.20 Å; H at 1.81 Å; nearest metal Zn at 2.82 Å", "from_the_defect_Å": 1.81, "in_the_perfect_film": "O at 1.86, 1.96, 2.02 and 2.12 Å; nearest metal Zn at 2.77 Å", "moved_from_there_Å": 0.23, "in_the_perfect_film_in_r²SCAN": {"C_Q_MHz": -27.4, "η": 0.43}, "C_Q_MHz": {"r²SCAN": 25.1, "LAK": 25.7, "HSE06": 25.8}, "η": {"r²SCAN": 0.55, "LAK": 0.53, "HSE06": 0.53}}], "other_atoms_within_4_Å": {"columns": "the atom (and its neighbours), its distance from the defect in Å, C_Q in MHz in the perfect film in r²SCAN, the same here in r²SCAN, LAK and HSE06, and η here in r²SCAN", "rows": ["Ga 21 (5 O and 1 H, was 5 O) 1.85 -22.5 -20.0 -20.3 -20.9 0.73", "Zn 71 (4 O and 1 H, was 4 O) 2.22 6.6 -10.8 -11.0 -11.2 0.69", "O 132 (InGa2Zn) 2.53 -2.30 -2.92 -2.73 -3.11 0.38", "Zn 39 (4 O) 2.55 22.9 -24.1 -24.4 -25.2 0.93", "O 114 (InGaZn) 2.55 5.64 5.04 4.73 5.23 0.88", "O 92 (GaZn2) 2.55 5.30 -3.46 -3.30 -3.61 0.71", "O 102 (Zn4) 2.59 1.72 1.69 1.66 1.67 0.48", "Zn 67 (5 O, was 4 O) 2.74 -19.4 -18.9 -19.3 -19.8 0.58", "O 78 (Zn4) 2.91 1.75 1.72 1.61 1.81 0.47", "O 73 (InZn4, was InZn3) 3.00 -2.85 -2.89 -2.74 -3.01 0.41", "O 135 (Ga2Zn2) 3.15 1.64 1.04 0.99 1.13 0.41", "In 5 (5 O) 3.45 -268 276 273 292 0.73", "Zn 60 (4 O) 3.48 -12.0 -12.9 -13.1 -13.3 0.91", "O 87 (GaZn3) 3.51 2.72 2.55 2.49 2.61 0.85", "O 123 (InGa2) 3.58 4.27 4.99 4.65 5.22 0.14", "Ga 22 (4 O) 3.63 14.7 -11.4 -11.4 -11.9 0.96", "Ga 12 (5 O) 3.70 -7.2 -10.2 -10.3 -10.7 0.17", "O 125 (GaZn3) 3.81 -2.34 -1.96 -1.94 -1.97 0.57", "O 133 (Zn4) 3.89 2.60 2.54 2.33 2.64 0.71", "In 11 (6 O) 3.94 166 -174 -172 -184 0.43", "O 80 (In2Zn2) 3.98 2.37 2.38 2.26 2.51 0.58"]}, "run_times": ["r²SCAN ground state, with core levels and field gradients, in VASP, 2 runs (156 to 157 atoms): 568 to 728 s each on 16 vCPUs (AMD EPYC, Intel Xeon).", "LAK ground state, with core levels and field gradients, in VASP (157 atoms): 510 s on 16 vCPUs (Intel Xeon).", "HSE06 ground state, with core levels and field gradients, in VASP (157 atoms): 1,963 s on 16 vCPUs (AMD EPYC)."]}